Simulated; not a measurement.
{"formula": "La2PdAu3Ge4", "space_group": "P4mm", "property": "surface energy and work function", "of": {"face": "(1 0 0)", "terminations": ["LaPdAuGe2, with LaAu2Ge2 at 2.23 Å beneath it as cut", "LaAu2Ge2, with LaPdAuGe2 at 2.23 Å beneath it as cut"]}, "method": {"name": "r²SCAN on a slab", "program": "dft", "known_error": "In our r²SCAN tests, work functions were 0.2 eV too low on average and up to 0.7 (37 faces of 16 crystals), and five elements' mean surface energies within 21% of measurement; compounds' are untested."}, "notes": ["The surface stress is rough: in our test on one face of a metal, it went from 0.8 to 1.9 N/m with the mesh and the thickness.", "The cut breaks 13.0 La–Ge (3.34 to 3.43 Å), 8.7 La–Au (3.38 to 3.47 Å), 6.5 Au–Ge (2.62 to 2.67 Å), 4.3 Au–Au (3.15 Å), 4.3 La–Pd (3.43 Å) and 2.2 Pd–Ge (2.51 Å) bonds per nm², for the two new faces together.", "The slab's two sides differ, so its energy and stress are their means, and any pair of numbers is in the order of the terminations.", "The slab is bare and stoichiometric. A learned potential (PET-OMat) chose its cut and starting positions, from which r²SCAN relaxed it, with its middle held. A reconstruction may have been missed, and no other thickness was tried.", "The values leave out spin–orbit coupling."], "structure": {"cell": {"a": 4.459, "c": 10.365}, "sites": [["La", "1a", 0, 0, 0], ["La", "1b", 0.5, 0.5, 0.4947], ["Pd", "1a", 0, 0, 0.3634], ["Au", "1b", 0.5, 0.5, 0.1179], ["Au", "2c", 0.5, 0, 0.743], ["Ge", "1a", 0, 0, 0.6016], ["Ge", "1b", 0.5, 0.5, 0.8771], ["Ge", "2c", 0.5, 0, 0.2515]], "relaxed_in": "r²SCAN", "starting_structure": "a calculated one, made by putting other elements into a structure from the Materials Project or the Crystallography Open Database and relaxing it with the learned potential PET-OMat", "slab": {"atoms": 30, "thickness_A": 13.4, "surface_cell": {"a": 4.46, "b": 10.36, "gamma": 90.0}}}, "values": {"mean_surface_energy_J_per_m2": 1.04, "work_function_eV": [4.08, 4.15], "mean_tensile_surface_stress_averaged_over_directions_N_per_m": 2.4, "outer_atoms_move_out_from_slab_middle_A": [{"La": -0.19, "Pd": -0.06, "Au": 0.07, "Ge": {"least": 0.04, "greatest": 0.17}}, {"La": -0.19, "Au": -0.07, "Ge": 0.18}]}, "ground_state": {"method": "r²SCAN", "program": "dft", "energy_above_hull_meV_per_atom": 0, "magnetic_order": "none"}, "run_times": {"this_property": ["The learned potential PET-OMat, first guess at the structure, which DFT may not use (10 atoms): 8 s on 4 vCPUs (AMD EPYC).", "The learned potential PET-OMat, screening and relaxations of candidate slabs, 3 runs (at most 112 atoms): from 33 s (1 face) to 4.7 min (13 faces) on 16 vCPUs (AMD EPYC), summing to 6.0 min.", "r²SCAN relaxation in a fixed cell, 5 runs (cell with vacuum): from 40 s (20 atoms, 81 k-points, 5 steps) to 8.1 min (80 atoms, 9 k-points, 6 steps) on 16 vCPUs (Intel Xeon), summing to 14 min.", "r²SCAN single point, 10 runs: from 25 s (10 atoms, 1,183 k-points) to 3.7 min (80 atoms, 25 k-points, cell with vacuum) on 16 vCPUs (Intel Xeon), summing to 15 min.", "Together these used 9.3 vCPU-hours.", "These runs were for 5 cuts of its faces together."]}}